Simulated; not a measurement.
{"formula": "HfNi9Al2", "space_group": "P4/mmm", "property": "optical response and colour of a metal", "method": {"name": "r²SCAN", "program": "dft", "known_error": "In our tests on 21 metals, its reflectance near 633 nm missed the measured one by 4 percentage points in the median, but by 19 to 28 in copper, TiN and AuAl₂, and in an earlier test by 38 in VN."}, "notes": ["The spectrum is that of independent particles, without local fields or spin–orbit coupling. The free electrons' damping isn't calculated, but taken as 0.1 eV. The transitions between bands are smeared by 0.1 eV, and their lifetimes, which would smooth peaks and dips, are left out.", "A reflectance is a flat surface's at normal incidence, and the colour is that of its mirror reflection in daylight. They and ε are means over polarisations. The film is free-standing and has that mean ε, and the sunlight is AM1.5G. The sphere is far smaller than the wavelength, and a value for a range is a mean over photon energy.", "These are the figures of the magnetic order that is given, and can change much with that order. The plasma energy and colour can be far off if the moments are false.", "The lowest plasmon is taken as the first energy at which ε₁ rises through zero with an ε₂ under 2, or under 5 if that zero is sharp. The strongest peak of energy loss can lie far higher. Over 8 eV ε₁ often grazes zero, so the plasmon can be many eV wide, and another zero could have counted. Its energy hasn't been tested against measurement.", "The remaining notes are on the crystal's structure and ground state.", "r²SCAN can give a metal moments that are too large, or that the real one lacks, and can choose the wrong order."], "caution": "The crystal's structure or ground state is in some doubt; see the notes after the results.", "values": {"unscreened_plasma_energy_of_free_electrons_eV": 2.86, "least_unscreened_plasma_energy_over_polarisations_eV": 2.52, "polarisation_of_plasmon_and_onset": "across c", "lowest_plasmon_eV": 17.99, "interband_onset_eV": null, "reflectance_percent": {"450 nm": 56, "550 nm": 65, "633 nm": 66, "650 nm": 67}, "permittivity_at_633_nm": {"ε1": -9.5, "ε2": 31}, "interband_ε2": {"0.5 eV": 34, "0.75 eV": 43, "1 eV": 42, "1.25 eV": 50, "1.5 eV": 48, "2 eV": 29, "3 eV": 13, "5 eV": 8.6}, "plasmonic_quality_−ε1/ε2_at_633_nm": 0.31, "colour_CIELAB": {"L*": 84, "a*": 0, "b*": 7, "C*": 7}, "sunlight_absorbed_by_an_opaque_piece_percent": 37, "daylight_through_a_10_nm_film_percent": 18, "width_of_hyperbolic_range_eV": 0.0, "absorption_of_a_small_sphere_in_water_um2_per_um3": {"400 to 700 nm": 14, "700 to 1350 nm": 2.7}, "mean_interband_ε2_from_800_to_2500_nm": 45}, "structure": {"cell": {"a": 3.604, "c": 10.624}, "sites": [["Hf", "1a", 0, 0, 0], ["Ni", "1c", 0.5, 0.5, 0], ["Ni", "2e", 0, 0.5, 0.5], ["Ni", "2h", 0.5, 0.5, 0.339], ["Ni", "4i", 0, 0.5, 0.1783], ["Al", "2g", 0, 0, 0.3395]], "relaxed_in": "r²SCAN", "starting_structure": "a calculated one from the Alexandria database"}, "ground_state": {"method": "r²SCAN", "program": "dft", "energy_above_hull_meV_per_atom": 8, "magnetic_order": "ferromagnetic", "kind_of_order_is_decided_in_this_method": false}, "notes_on_the_results": {"notes": ["The free electrons' plasma energy is 2.86 eV (3.0 across c and 2.5 along c). The plasmon is given for light polarised across c, where the crystal conducts best. That polarisation's ε₁ first rises through zero at 0.42 eV, but with an ε₂ of 44 that is too damped to count as a plasmon. The lowest zero that is sharp, or has little loss, is the plasmon at 17.99 eV.", "Up to 8 eV, the mean ε₂ of the transitions between bands has a local peak of 49 at 1.3 eV. For light polarised across c, the ε₂ of the transitions between bands is already over 1 at 0.3 eV, the lowest energy that is looked at, so no onset is given. A clear window, in which it stays under 1 just above the plasmon, is looked for only where the plasmon lies under 5 eV.", "At 633 nm, depending on the polarisation, it reflects 65% across c and 69% along c, a contrast of 4 points.", "The absorption of a small sphere of it in water has no strong, clear peak between 0.5 and 5 eV, but rises to 59 μm² per μm³ by 5 eV. The sphere's plasmon needs ε₁ near −3.5 and a small ε₂.", "From 1.58 eV to 1.66 eV, ε₁ is negative for one polarisation and positive for another. But to count as hyperbolic it has to be larger in size than ε₂ in both, and no such range is 0.05 eV wide. Within that stretch it comes nearest at 1.63 eV, where ε is −2.4 + 44i across c and 3.4 + 51i along c.", "The remaining notes are on the crystal's structure and ground state.", "The magnetic order is undecided, since the lowest states are too close to rank with confidence."]}, "run_times": {"this_property": ["r²SCAN single point with independent-particle optics (12 atoms, 784 k-points, 196-point k-mesh for the optics, 196 bands, k·p interpolation between the k-points, spin-polarised): 73 s on 16 vCPUs (AMD EPYC)."]}}